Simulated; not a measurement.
{"formula": "AlCrO2Cl2", "space_group": "Pmm2", "property": "relaxed structure and formation energy", "method": {"name": "r²SCAN+U+rVV10 (U = 1 eV on Cr)", "program": "dft", "known_error": "On oxides and halides with a U in our tests, it missed measured formation enthalpies by 0.03 eV per atom and volumes by 2% on average. Its competing phases and elements may have used any of our builds. Put on one zero, their energies agreed within 0.13 meV per atom in nine of ten, but about one magnetic run in fifty ended in another state."}, "notes": ["The hull is built from a list of measured and predicted phases of these elements, in the same method. Most of those were relaxed by a learned potential and then loosely by DFT, which in a few left the potential's cell as it was.", "The energies of the metals with a U, and of O₂, F₂ and Cl₂, each have a shift that is fitted to measured formation enthalpies.", "A label such as O1 counts that element's sites, in the structure's order.", "The formation energy is relative to fcc Al, Cr's fitted energy, O₂'s fitted energy and Cl₂'s fitted energy.", "Our list of phases has no other structure of this formula, so none was compared.", "Its gap is called direct or indirect in the zone of the magnetic cell, which is 4 times as large as the crystal's primitive cell and folds its bands.", "In our tests on oxides, the gap in r²SCAN with a U missed measured ones by 0.5 eV on average, and was about as often too wide as too narrow.", "r²SCAN+U+rVV10 can choose the wrong magnetic order, or give one to a crystal that really has none."], "structure": {"cell": {"a": 3.147, "b": 3.757, "c": 7.758}, "sites": [["Al", "1a", 0, 0, 0], ["Cr", "1d", 0.5, 0.5, 0.2139], ["O", "1b", 0, 0.5, 0.0485], ["O", "1c", 0.5, 0, 0.1502], ["Cl", "1b", 0, 0.5, 0.433], ["Cl", "1c", 0.5, 0, 0.7836]], "relaxed_in": "r²SCAN+U+rVV10 (U = 1 eV on Cr)", "before_relaxation": {"source": "a calculated one from the Open Quantum Materials Database", "space_group": "Pmm2", "cell": {"a": 3.17, "b": 3.802, "c": 8.014}, "sites": [["Al", "1a", 0, 0, 0], ["Cr", "1d", 0.5, 0.5, 0.2109], ["O", "1b", 0, 0.5, 0.0474], ["O", "1c", 0.5, 0, 0.1469], ["Cl", "1b", 0, 0.5, 0.4258], ["Cl", "1c", 0.5, 0, 0.7896]]}}, "values": {"formation_energy_eV_per_atom": -2.293, "energy_above_hull_meV_per_atom": 90, "band_gap_eV": 2.55, "gap_is_direct": true, "least_direct_gap_eV": 2.55, "density_g_per_cm3": 3.29, "volume_Å3_per_atom": 15.29, "magnetic_order": "antiferromagnetic", "kind_of_order_is_decided_in_this_method": true, "net_moment_μB_per_formula_unit": 0.0, "dimensions_of_bonding": 2, "is_polar": true, "nearest_neighbours_Å": {"Al–O": 1.92, "Cr–O": 1.94, "Al–Cl": 2.3, "Cr–Cl": 2.32}, "neighbours": {"Al": "4 O (2 at 1.92 and 2 at 1.96 Å) and 2 Cl at 2.30 Å [AlO₄Cl₂ octahedron, angles 83 to 107°]", "Cr": "4 O (2 at 1.94 and 2 at 2.03 Å) and 2 Cl at 2.32 Å [CrO₄Cl₂ octahedron, angles 81 to 102°]", "O1": "2 Al at 1.92 Å and 2 Cr at 2.03 Å", "O2": "2 Cr at 1.94 Å and 2 Al at 1.96 Å", "Cl1": "2 Cr at 2.32 Å (86° apart)", "Cl2": "2 Al at 2.30 Å (86° apart)"}, "shortest_distances_of_other_pairs_Å": {"Al–Cr": 2.96, "Al–Al": 3.15, "Cr–Cr": 3.15}, "lowest_mixture_of_other_formulas": [{"formula": "CrCl3", "space_group": "R-3", "share_of_atoms": 0.444, "formation_energy_eV_per_atom": -1.428, "structure_is_from": "the Materials Project"}, {"formula": "Al2O3", "space_group": "R-3c", "share_of_atoms": 0.417, "formation_energy_eV_per_atom": -3.401, "structure_is_from": "the Materials Project"}, {"formula": "Cr2O3", "space_group": "R-3c", "share_of_atoms": 0.139, "formation_energy_eV_per_atom": -2.386, "structure_is_from": "the Materials Project"}], "energy_above_that_mixture_meV_per_atom": 90}, "notes_on_the_results": {"notes": ["DFT reaches this structure both by itself and after a learned potential has taken the relaxation's first steps. No distortion of lower symmetry was looked for, except any that an order of spins or orbitals brings, so the crystal may be unstable against one.", "Through its 4 O and 2 Cl, Al shares edges with 2 Al and 4 Cr, and corners with 2 Al (Al–O–Al 157°). Through its 4 O and 2 Cl, Cr shares edges with 4 Al and 2 Cr, and corners with 2 Cr (Cr–O–Cr 150°).", "The strongest bonds, judged by their lengths, form layers, and the shortest contact between those is Cl–Cl at 3.66 Å.", "Occupations of the d shells' natural orbitals, out of 1 for each spin, with U = 1 eV on Cr: Cr, majority 0.99 × 2, 0.98, 0.33 × 2 and minority 0.25, 0.24, 0.10, 0.09, 0.08."]}, "run_times": {"relaxation_and_ground_state": ["The learned potential PET-OMat, first guess at the structure, which DFT may not use (6 atoms): 10 s on 4 vCPUs (Intel Xeon).", "r²SCAN+U+rVV10 single point, 24 runs: from 4 s (6 atoms, 100 k-points, light settings) to 35 s (24 atoms, 30 k-points, spin-polarised, light settings) on 4 vCPUs (Intel Xeon), summing to 5.0 min.", "r²SCAN+U+rVV10 single point, 2 runs (24 atoms, spin-polarised, light settings): 9 s (36 k-points) and 16 s (40 k-points) on 16 vCPUs (Intel Xeon).", "r²SCAN+U+rVV10 relaxation, 3 runs (6 atoms, spin-polarised): from 10 s (100 k-points, 2 steps) to 39 s (100 k-points, 9 steps) on 4 vCPUs (Intel Xeon), summing to 64 s.", "r²SCAN+U+rVV10 relaxation, 8 runs (spin-polarised): from 11 s (6 atoms, 448 k-points, 2 steps) to 61 s (24 atoms, 112 k-points, 2 steps) on 16 vCPUs (Intel Xeon), summing to 3.1 min.", "r²SCAN+U+rVV10 single point with band energies, 2 runs (24 atoms, 112 k-points, spin-polarised): 13 s (bands at 14 k-points) and 56 s (bands at 70 k-points) on 16 vCPUs.", "Together these used 99 vCPU-minutes."]}}